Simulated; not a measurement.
{"formula": "Cd4Te3Se", "space_group": "R3m", "property": "point defect", "of": {"defect": "Se vacancy"}, "method": {"name": "HSE06 supercell at one k-point, with the atoms held where r²SCAN+rVV10 left them after a search in PBEsol, and corrected for its size", "program": "VASP 6.6.1, with our DFT code for the band gap and the permittivities, and pydefect 0.10.1 for the correction", "known_error": "Seven anion vacancies' levels were 0.5 eV from measured ones on average."}, "notes": ["Charges from +2 to 0 were calculated, in a supercell of 56 atoms whose images lie 12.0 Å apart. There, at one mean-value k-point, away from Γ, VASP relaxed seven defect structures with PBEsol, and then, with r²SCAN+rVV10, the best at each charge that the defect held. A relaxation stops, often at its first step in the second functional, once it is predicted to gain under 4 meV more in the first or 8 meV in the second, and that gain is counted. One that runs out of steps may have up to 50 meV left. The size correction (after Kumagai and Oba) uses a static permittivity of 10.5 to 10.6 by axis.", "The remaining notes are on the crystal's structure and ground state.", "Without spin–orbit coupling, a narrow gap in r²SCAN+rVV10 of a compound of Sb, Te, Hg or Tl can be too wide as well as too narrow.", "With spin–orbit coupling a gap in r²SCAN+rVV10 is usually too narrow, so it needn't be nearer the real one than the gap without."], "caution": "Some of these results are doubtful; see the notes after them.", "structure": {"cell": {"a": 4.536, "c": 44.43}, "sites": [["Cd", "3a", 0, 0, 0], ["Cd", "3a", 0, 0, 0.2473], ["Cd", "3a", 0, 0, 0.4948], ["Cd", "3a", 0, 0, 0.7424], ["Te", "3a", 0, 0, 0.184], ["Te", "3a", 0, 0, 0.4315], ["Te", "3a", 0, 0, 0.9364], ["Se", "3a", 0, 0, 0.6829]], "relaxed_in": "r²SCAN+rVV10", "starting_structure": "a calculated one from the Alexandria database"}, "values": {"host_band_gap_eV": 1.19, "stable_charges": [2, 0], "further_charges_may_be_stable": true, "transition_levels": [{"charges": "+2/0", "above_valence_band_eV": 0.87, "below_conduction_band_eV": 0.32}]}, "ground_state": {"method": "r²SCAN+rVV10", "program": "our DFT code", "energy_above_hull_meV_per_atom": 14, "magnetic_order": "none"}, "notes_on_the_results": {"notes": ["VASP then ran HSE06 on three of the defect's structures and on the perfect cell, with the atoms held. Those are the states that were stable in r²SCAN or might become so, and the hybrid hasn't tested any other charge. The valence-band top is the perfect cell's highest level, moved by r²SCAN's step from its k-point to the true top, and the gap of 1.2 eV is HSE06's by our DFT code. These values leave out spin–orbit coupling, which narrows the ground state's gap by 0.26 eV.", "As the Fermi level rises through the gap, the defect's charge goes from +2 to 0. (+2/0) lies 0.87 eV above the valence-band top and 0.32 eV below the conduction-band bottom. It takes more than one electron at once (negative U), and there the charge +1 lies 0.26 eV higher by a hydrogen-like estimate. No negative state was found to be stable in the gap.", "Counting from the valence-band top, the study from r²SCAN+rVV10's energies, in the same gap, has (+2/0) at 0.65 eV.", "At a charge of +2, its 4 nearest Cd (at first 2.64 to 2.72 Å away) move about 0.8 Å outwards. At a charge of 0, its 4 nearest Cd (at first 2.64 to 2.72 Å away) move by up to 0.7 Å outwards and 0.7 Å inwards.", "No run was made at a negative charge, since the search stops where PBEsol shows no level of the defect's own for more electrons, so such a state isn't ruled out.", "The remaining notes are on the crystal's structure and ground state.", "Another structure of this formula, one from the Materials Project in space group Pmm2, lies 6 meV per atom below the crystal."]}, "run_times": {"this_property": ["Our DFT code, r²SCAN single point, 2 runs (8 atoms): 11 s (49 k-points) and 16 s (128 k-points) on 4 vCPUs (AMD EPYC).", "Our DFT code, r²SCAN single point with band energies, 3 runs (8 atoms, 100 k-points): from 12 s (bands at 3 k-points) to 24 s (bands at 59 k-points) on 4 vCPUs, summing to 59 s.", "Our DFT code, HSE06 single point (8 atoms, 100 k-points): 95 s on 16 vCPUs (AMD EPYC).", "Our DFT code, r²SCAN DFPT Γ-point phonons, permittivity and Born charges with their ground state (8 atoms, 100 k-points, 675-point k-mesh for the density and further k-points of its own for the field's response): 1.9 min on 16 vCPUs (AMD EPYC).", "pydefect, finite-size charge corrections, 8 runs: 2 to 3 s each on 4 vCPUs (AMD EPYC), summing to 19 s.", "Its runs, timed or not, include those on the perfect crystal, and the semilocal search for the defect's structures."]}}